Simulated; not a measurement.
{"fragment": "SiH2I", "formula": "SiH2I", "face": "IrSi(011)", "about": "Part of a network of reactions for the thermal atomic layer deposition of IrSi on itself. The slab was cut from the crystal at rev-vdW-DF2's lattice (a = 5.556, b = 3.295, c = 6.265 Å), and is 7.4 Å thick, with its lowest 50% of atoms held and Si outermost. In rev-vdW-DF2 it had the lowest surface energy, by only 1 to 3%, of 38 endings of 9 low-index faces that aren't polar, each in its smallest cell, at chemical potentials midway between those of the film's equilibria with its two neighbouring solids. In rev-vdW-DF2's tests of this slab with Cl, CO and an adatom, a finer k-mesh than the energies' moved an energy of adsorption by up to 0.03 eV (1.6%), and more held layers by 0.07 eV (4.1%), where the percentages are of those energies' mean size.", "method": "Plane-wave PAW DFT. rev-vdW-DF2 made the structures and vibrations, from starts that learned potentials proposed, and r²SCAN+rVV10, optB88-vdW and RPBE are single points on those structures. optB88-vdW is close kin to rev-vdW-DF2, so their agreement shows little, and RPBE has no dispersion, so it binds large fragments too weakly. A star marks what is adsorbed. Each fragment is alone in its cell on a clean face, where a film that grows is crowded and rough. Energies are electronic, with no zero-point energy unless they say so. The slab is Ir48Si48, with its lowest 48 atoms held, in a cell of 1.57 nm² by 22.5 Å, with a dipole correction. Its k-mesh is 2×2 shifted for structures and 2×2 shifted for energies, which are extrapolated from a Gaussian smearing of 0.2 eV. Each energy had a search for lower electronic states. rev-vdW-DF2's also tested for a magnet, and the other methods have spin only where it found one. Free molecules and solids were relaxed in rev-vdW-DF2 too, in cells and meshes of their own, and each method has one cutoff for them and the slab. Atoms count as bonded within 1.22 times the sum of their covalent radii plus 0.1 Å, and hollows of different stacking aren't told apart. Wavenumbers are with the slab held still, so by the reduced mass the stretch of a bond to one of its atoms is too low, by up to about half where that atom is much the lighter.", "search": "The learned potential PET-MAD relaxed 40 starts, which were made by docking it at random sites. It then tried 16 changes to the lowest. Another learned potential relaxed 96 more starts. DFT relaxed 4 of the proposed structures.", "known_errors": ["Against 9 binding energies of H, O and small molecules on Ru, Rh and Ir, derived from measurements, the mean absolute error was 0.33 eV (29% of the mean size) in rev-vdW-DF2, 0.49 (43%) in r²SCAN+rVV10, 0.33 (29%) in optB88-vdW and 0.29 (25%) in RPBE. In rev-vdW-DF2, all of them were too strong. RPBE's error is mostly that of NH₃ and two alkanes, which it binds too weakly or not at all. In rev-vdW-DF2, 7 differences between them of over 0.2 eV (0.61 on average) were 25% off, and 100% had the right sign. So rev-vdW-DF2 missed our pass mark (0.2 eV and 25%, with differences under 50% off and 85% right in sign). Trends between faces are barely tested. No measured case had a halogen, a precursor or a large ligand, or was on Mo or a compound.", "A random 75 early fragments were searched again, about three times as hard and from another seed. In rev-vdW-DF2 that found a state over 0.1 eV lower (3% of a mean formation energy) in 6 of them, by at most 0.8 eV. The larger ones among them had had about 50 to 65 starts on PET-MAD, where later ones have 112."], "first_starts_that_became_something_else_on_PET-MAD": {"SiH2* + I*": 6, "SiHI* + H*": 3, "2 H* + I* + Si*": 1, "SiH* + H* + I*": 1, "others": 1}, "formation_energy_eV": {"reaction": "SiH4(g) + HI(g) → SiH2I* + 1.5 H2(g)", "rev-vdW-DF2": -2.59, "r²SCAN+rVV10": -2.89, "optB88-vdW": -2.45, "RPBE": -1.75, "range": "1.14 eV, 47% of their mean size (0.44 eV without RPBE)", "signs": "agree"}, "in_rev-vdW-DF2": {"bonded": "Si to 2 Ir; H to 1 Ir; I to 1 Si", "bonds_to_the_slab_Å": {"Si1–Ir(s)": [2.31, 2.42], "H2–Ir(s)": [1.78], "I4–Si(s)": [2.78]}, "own_bonds_Å": {"Si1–H2": 1.71, "Si1–H3": 1.49, "Si1–I4": 2.64}, "bader_charge_e": 0.47, "bader_charges_e": {"Si1": 1.89, "H2": -0.4, "H3": -0.63, "I4": -0.39}, "work_function_eV": {"clean": 4.95, "with_it": 4.69}, "d_band_centre_of_the_bonded_atoms_when_clean_eV": -2.11, "largest_move_of_a_slab_atom_Å": 0.31, "wavenumbers_cm-1": "33 52 92 227 263 360 443 625 682 945 1491 2150", "poses_and_their_eV_above_it_on_the_structures_mesh": [["Si to 2 Ir; H to 1 Ir; I to 1 Si", 0.0], ["Si to 2 Ir; H to 1 Ir", 0.23]], "structure_Å": "Si1 0.00 0.00 1.35; H2 0.74 -1.54 1.40; H3 0.68 0.81 2.40; I4 -2.08 -0.82 2.74; Ir(s) -0.79 0.64 -0.72; Ir(s) 1.24 -1.28 -0.29; Si(s) -2.78 -0.56 0.06"}, "doubts": ["Some of these results are doubtful; see the notes after them."], "notes_on_the_results": {"doubts": ["In DFT 1 of its 4 starts didn't stay whole, and the lowest of those became SiH2* + I*, so this minimum may be a high and short-lived one, whose energy is no guide to how strongly the face binds it."]}, "run_times": ["a search for a fragment's poses with the learned potential PET-MAD (100 atoms): 196 s on 16 vCPUs (AMD EPYC).", "relaxations with a learned potential, and not DFT (100 atoms): 4 s on one shared H100.", "rev-vdW-DF2 relaxation of a slab, 5 runs (96 to 100 atoms): 55 to 291 s each on 16 vCPUs (AMD EPYC, Intel Xeon).", "rev-vdW-DF2 single point on a slab, with a search for lower electronic states, 3 runs (96 to 100 atoms): 24 to 451 s each on 16 vCPUs (AMD EPYC, Intel Xeon).", "r²SCAN+rVV10 single point on a slab, with a search for lower electronic states, 2 runs (96 to 100 atoms): 122 to 126 s each on 16 vCPUs (AMD EPYC).", "optB88-vdW single point on a slab, with a search for lower electronic states, 2 runs (96 to 100 atoms): 24 to 82 s each on 16 vCPUs (AMD EPYC).", "RPBE single point on a slab, with a search for lower electronic states, 2 runs (96 to 100 atoms): 22 to 30 s each on 16 vCPUs (AMD EPYC).", "rev-vdW-DF2 force constants of an adsorbate by finite differences in the DFT code (100 atoms): 437 s on 16 vCPUs (AMD EPYC)."]}